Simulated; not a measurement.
{"formula": "SrVHO2", "space_group": "P4/mmm", "property": "Bader charges", "method": {"name": "r²SCAN, with Bader's analysis of the density", "program": "our DFT code", "known_error": "In our tests on over 100 crystals, our DFT code's and VASP's mean charges of an element differed by 0.01 e in the median, and by about 0.3 e at most, in perchlorates, where our DFT code's match a calculation with all the electrons."}, "notes": ["A Bader charge is not an oxidation state: in a salt it's usually smaller, and in an alloy it also counts how the atoms share the space.", "Our own script averages the atoms' charges, and gives any maximum of the density on a bond between two like atoms of a non-metal or metalloid to those atoms.", "The remaining notes are on the crystal's structure and ground state.", "r²SCAN can choose the wrong magnetic order, or give one to a crystal that really has none."], "caution": "The crystal's structure or ground state is in some doubt; see the notes after the results.", "structure": {"cell": {"a": 3.929, "c": 3.661}, "sites": [["Sr", "1a", 0, 0, 0], ["V", "1d", 0.5, 0.5, 0.5], ["O", "2e", 0, 0.5, 0.5], ["H", "1c", 0.5, 0.5, 0]], "relaxed_in": "r²SCAN", "starting_structure": "a calculated one from the Open Quantum Materials Database"}, "values": {"mean_charges_e": {"Sr": 1.58, "V": 1.76, "O": -1.37, "H": -0.61}, "mean_basin_volumes_Å3": {"Sr": 15.6, "V": 8.5, "O": 12.6, "H": 7.3}}, "ground_state": {"method": "r²SCAN", "program": "our DFT code", "energy_above_hull_meV_per_atom": 0, "magnetic_order": "antiferromagnetic"}, "notes_on_the_results": {"notes": ["The remaining notes are on the crystal's structure and ground state.", "Without a U, the gap in r²SCAN of a compound with moments on an open d shell can be several times too narrow."]}, "run_times": {"this_property": ["Our DFT code, r²SCAN single point with Bader charges (10 atoms, 7×7×7 k-mesh, spin-polarised): 18 s on 4 vCPUs (AMD EPYC)."]}}